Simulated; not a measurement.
{"formula": "Mn4Al11", "space_group": "P-1", "property": "dilute substitutional solute", "of": {"solute": "Si"}, "method": {"name": "r²SCAN supercell, relaxed in a fixed cell and corrected for its strain", "program": "dft", "known_error": "In pure non-magnetic metals, plain r²SCAN missed 22 measured heats of solution by 0.13 eV on average and up to 0.5, 32 changes of volume by 0.6 Å³ and up to 3.8, with transition metals' the worst, and 18 bindings with a vacancy by 0.07 eV and up to 0.2, and all three heats at saturation were 0.3 to 0.7 eV too high; no compound was checked; no magnet was checked in this functional."}, "notes": ["An element's sites are numbered in the order in which the structure lists them.", "The remaining notes are on the crystal's structure and ground state.", "r²SCAN can give a metal moments that are too large, or that the real one lacks, and can choose the wrong order."], "values": {"replaces": "Al", "site": ["Al", "1a", 0, 0, 0], "heat_of_solution_from_its_element_eV": 0.02, "chemical_potential_of_the_replaced_atom_for_that_heat_from_its_element_eV": -0.1, "heat_of_solution_at_saturation_eV": 0.39, "change_of_volume_Å3_per_solute_atom": -3.8}, "structure": {"cell": {"a": 5.006, "b": 5.099, "c": 8.804, "alpha": 74.72, "beta": 87.98, "gamma": 79.9}, "sites": [["Mn", "2i", 0.3235, 0.8635, 0.5969], ["Mn", "2i", 0.3373, 0.6107, 0.1287], ["Al", "1a", 0, 0, 0], ["Al", "2i", 0.0659, 0.8441, 0.318], ["Al", "2i", 0.154, 0.5411, 0.8735], ["Al", "2i", 0.1602, 0.3003, 0.3778], ["Al", "2i", 0.4142, 0.3419, 0.6313], ["Al", "2i", 0.4763, 0.1054, 0.1274]], "relaxed_in": "r²SCAN", "starting_structure": "a measured one from the Crystallography Open Database"}, "ground_state": {"method": "r²SCAN", "program": "dft", "energy_above_hull_meV_per_atom": 9, "magnetic_order": "ferrimagnetic"}, "notes_on_the_results": {"notes": ["One atom of Si took the place of one of Al or Mn in a ferrimagnetic supercell of 60 atoms that repeats every 10.2 Å, and the atoms were relaxed in the fixed cell. Each of eight unlike sites was calculated.", "Its heat of solution on Al1 is 0.02 eV, counted from Si (space group Fd-3m). That is for the growth of the host that favours the solute most, with a chemical potential, counted from the element at 0 K, of −0.10 eV for Al, in equilibrium with solid Mn₃Al₅ from Alexandria and solid Mn₃Al₁₀ from the Materials Project. The heat would be 0.02 eV on Al5, 0.03 eV on Al2, 0.09 eV on Al4, 0.29 eV on Al3, 0.29 eV on Al6, 1.12 eV on Mn1 and 2.07 eV on Mn2, in the growth that favours each. At saturation the heat on Al1 is 0.39 eV, with chemical potentials, counted from the elements at 0 K, of −0.37 eV for Si and −0.10 eV for Al, in equilibrium with solid Mn₃Al₁₀ from the Materials Project and solid Mn₃Al₉Si from the Materials Project. The higher the heat at saturation, the less dissolves.", "With the Si on Al1, relaxing moves the nearest atoms: 2 Mn by 0.11 Å inwards; 8 Al by 0.01 Å inwards on average. The Si stays on the site, and as nearest neighbours has 2 Mn at 2.31 Å and 8 Al at 2.68 to 2.86 Å. By the cell's stress and the host's bulk modulus, each atom of Si would shrink the crystal by 3.8 Å³, or 26% of a mean atom's volume. The Si has next to no moment. It changes the crystal's net moment by +0.32 μB.", "On Al5 the Si would change the volume by −5.8 Å³, and has 4 Mn at 2.48 to 2.60 Å and 7 Al at 2.55 to 3.01 Å. On Al2 it would change the volume by −5.3 Å³, and has 3 Mn at 2.40 to 2.68 Å and 7 Al at 2.56 to 2.93 Å. On Al4 it would change the volume by −4.5 Å³, and has 4 Mn at 2.44 to 2.57 Å and 7 Al at 2.57 to 3.14 Å. On Al3 it would change the volume by −4.8 Å³, and has 4 Mn at 2.44 to 2.70 Å and 7 Al at 2.62 to 3.00 Å. On Mn1 it would change the volume by +1.4 Å³, and has 11 Al at 2.52 to 3.43 Å and 2 Mn at 2.55 to 2.75 Å.", "With the Si on Mn2, a check fails. It changes the moments of atoms over 5.0 Å away by up to 0.7 μB, so the supercell has left the crystal's magnetic state. That bears only on a much dearer site's figure.", "No site between the atoms was calculated. Each cell was relaxed again after the Si had been pushed 0.3 Å off its place, so that no symmetry could hold it. That gained no more than 0.02 eV. A lower form may still have been missed. Zero-point motion and the entropy of vibrations are left out."]}, "run_times": {"this_property": ["Choice of a supercell: 2 s on 16 vCPUs (AMD EPYC).", "r²SCAN single point (15 atoms, 720 k-points, spin-polarised): 2.0 min on 16 vCPUs (Intel Xeon Platinum 8488C).", "r²SCAN single point, 10 runs (spin-polarised): from 63 s (15 atoms, 720 k-points) to 8.6 min (60 atoms, 180 k-points) on 16 vCPUs (AMD EPYC), summing to 47 min.", "r²SCAN relaxation in a fixed cell, 24 runs (60 atoms, 3×3×3 k-mesh, spin-polarised): from 49 s (5 steps) to 2.9 min (7 steps) on 16 vCPUs (AMD EPYC), summing to 42 min.", "Together these used 24 vCPU-hours.", "Its runs, timed or not, include those on the perfect crystal, but not any shared ones behind its elements' energies and its competing phases."]}}